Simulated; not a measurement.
{"formula": "K2Fe2SeS3", "space_group": "P1", "property": "refractive index and optical absorption", "method": {"name": "r²SCAN+rVV10 by independent particles, moved to HSE06's gap, without excitons, local fields, phonons or spin–orbit coupling", "program": "dft", "known_error": "We have no test on magnets, and in our tests on 54 other crystals with direct gaps over 1.2 eV, it missed the refractive index measured below the gap by 3% on average."}, "notes": ["In a magnet one shift for all transitions is crude, and those within an ion's own shell, which colour many such crystals, are missing.", "HSE06 can open a false gap in a magnetic chalcogenide, pnictide or intermetallic compound of V, Cr, Fe, Co or Ni that is really a metal, or make a real gap far too wide: in one of our tests three times the measured one.", "The onsets share the error of HSE06's gap. In our tests on 44 magnetic insulators of 3d metals, HSE06 missed the measured gap, mostly an edge of absorption, by 0.7 eV on average, and was usually too wide.", "Coordinates of k are in the reciprocal axes of the conventional cell.", "The remaining notes are on the crystal's structure and ground state.", "Without a U, the gap in r²SCAN+rVV10 of a compound with moments on an open d shell can be several times too narrow.", "r²SCAN+rVV10 can choose the wrong magnetic order, or give one to a crystal that really has none."], "values": {"refractive_index_at_long_wavelengths": 2.34, "electronic_permittivity": 5.46, "refractive_index_at_589_nm": 2.63, "refractive_index_at_589_nm_by_polarisation": {"at 13° from b": 2.42, "at 39° from c": 2.6, "at 12° from a": 2.85}, "birefringence_at_long_wavelengths": 0.302, "birefringence_at_589_nm": 0.434, "abbe_number": null, "onset_of_direct_absorption_at_1_per_μm_eV": 2.47, "onset_above_band_gap_eV": 0.2, "onset_of_direct_absorption_at_10_per_μm_eV": 2.82, "direct_absorption_at_589_nm_per_μm": 0, "efficiency_of_an_ideal_solar_cell_0.5_μm_thick_by_direct_absorption_percent": 11.6}, "structure": {"cell": {"a": 5.455, "b": 6.65, "c": 6.669, "alpha": 115.98, "beta": 101.68, "gamma": 102.89}, "sites": [["K", "1a", 0, 0, 0], ["K", "1a", 0.5073, 0.2649, 0.7015], ["Fe", "1a", 0.0107, 0.6316, 0.3636], ["Fe", "1a", 0.5161, 0.6381, 0.3548], ["Se", "1a", 0.1538, 0.5516, 0.0332], ["S", "1a", 0.3666, 0.7169, 0.6574], ["S", "1a", 0.6508, 0.3264, 0.2674], ["S", "1a", 0.875, 0.9425, 0.4507]], "relaxed_in": "r²SCAN+rVV10", "starting_structure": "a calculated one from the Materials Project"}, "ground_state": {"method": "r²SCAN+rVV10", "program": "dft", "energy_above_hull_meV_per_atom": 1, "magnetic_order": "ferrimagnetic"}, "notes_on_the_results": {"notes": ["Every transition is moved up by 1.11 eV, which makes the least direct gap 2.47 eV, as in HSE06. The band gap in HSE06 is 2.27 eV, and without a phonon or the flip of a spin nothing is absorbed between the two.", "The transition across r²SCAN+rVV10's least direct gap, at a point near k = (−0.48, 0.03, 0.03), is weak: its Kane energy 2|p|²/m is 0.59 eV, as a mean over polarisations. That is summed over the 2 transitions within about 0.03 eV of the lowest. The first transition at that point whose mean Kane energy is 1 eV or more lies 0.67 eV higher.", "Some polarisation reaches 1 per μm at 2.47 eV, and at 2.75 eV all of them do, a spread of 0.28 eV. The first polarisation lies at 48° from c and the last nearly perpendicular to the bc plane, 70° apart.", "Up to 9 eV, the mean ε₂, smoothed by 0.1 eV, has peaks of 8.6 at 3.2 eV and 6.5 at 3.9 eV.", "The mean index rises by 0.4238 from 656 to 486 nm, for an Abbe number of 3.9, which doesn't count, since the crystal absorbs at or near those wavelengths.", "Sunlight (AM1.5G) offers 9.5 mA/cm² above the band gap of 2.27 eV, of which a film 500 nm thick on a mirror, with no reflection at its front, absorbs 6.5 by direct transitions. With only the radiative loss of a perfect absorber with that gap, a film's efficiency would be 11.6%.", "The remaining notes are on the crystal's structure and ground state.", "Its opposed Fe moments are equal, as in an antiferromagnet, and it counts as ferrimagnetic only because no symmetry relates their sites."]}, "run_times": {"this_property": ["HSE06 single point with band energies (8 atoms, 36 k-points, bands at 7 k-points, spin-polarised): 41 s on 16 vCPUs (Intel Xeon).", "r²SCAN+rVV10 single point with independent-particle optics (8 atoms, 252 k-points, 89 bands, k·p interpolation between the k-points, spin-polarised): 78 s on 16 vCPUs (Intel Xeon).", "r²SCAN+rVV10 single point with independent-particle optics (8 atoms, 252 k-points, 1 k-point for the optics, 23 empty bands, spin-polarised): 73 s on 16 vCPUs (Intel Xeon).", "Together these used 51 vCPU-minutes."]}}